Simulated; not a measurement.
{"formula": "Cs2SrPbF6", "space_group": "Fm-3m", "property": "spin–orbit splittings at the band edges", "method": {"name": "r²SCAN with spin–orbit coupling", "program": "dft", "known_error": "In our tests on 11 semiconductors with no atom heavier than tellurium, r²SCAN's split-off energies were typically 5% under the measured ones (in Carrier and Wei, arXiv:cond-mat/0403409), while its gaps are usually too narrow, and its spin splittings have had only one test against measurement (Sakano et al., arXiv:1205.3005)."}, "notes": ["The bands, and so the gap, were made self-consistent with spin–orbit coupling, with no atom moved.", "The crystal has an inversion, which with time reversal keeps every level twofold, so no band's spins are split.", "Coordinates of k are in the reciprocal axes of the conventional cell.", "The remaining notes are on the crystal's structure and ground state.", "Without spin–orbit coupling, the gap in r²SCAN of a halide of Tl or Pb is typically about 10% too narrow.", "With spin–orbit coupling a gap in r²SCAN is usually too narrow, so it needn't be nearer the real one than the gap without."], "values": {"r²SCAN_gap_without_the_coupling_eV": 5.32, "r²SCAN_gap_with_the_coupling_eV": 4.8, "valence_top_at": "L", "conduction_bottom_at": "near k = (0.34, 0, 0)", "valence_spin_splitting_meV": 0, "valence_spin_splitting_coefficient_α_eV_Å": 0, "conduction_spin_splitting_meV": 0, "conduction_spin_splitting_coefficient_α_eV_Å": 0}, "structure": {"cell": {"a": 9.601}, "sites": [["Cs", "8c", 0.25, 0.25, 0.25], ["Sr", "4a", 0, 0, 0], ["Pb", "4b", 0.5, 0.5, 0.5], ["F", "24e", 0.2477, 0, 0]], "relaxed_in": "r²SCAN", "starting_structure": "a calculated one from the Alexandria database"}, "ground_state": {"method": "r²SCAN", "program": "dft", "energy_above_hull_meV_per_atom": 18, "magnetic_order": "none"}, "notes_on_the_results": {"notes": ["Without the coupling, neither edge is a threefold level that lies clear of the other bands, so no split-off energy is given."]}, "run_times": {"this_property": ["r²SCAN+SOC single point with band energies (10 atoms, 4×4×4 k-mesh, with a search for the band edges over many further k-points): 8 s on 16 vCPUs (Intel Xeon)."]}}